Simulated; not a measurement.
{"formula": "BaSr2S3", "space_group": "Immm", "property": "band gap", "method": {"name": "HSE06, without phonons or spin–orbit coupling, but for the values that name the coupling", "program": "dft", "known_error": "In our tests on 150 semiconductors to which it gave 1 to 4 eV, HSE06 missed the measured gap by 0.3 eV on average, and was up to about 1 eV too narrow in ionic ones."}, "notes": ["Coordinates of k are in the reciprocal axes of the conventional cell."], "caution": "The crystal's structure or ground state is in some doubt; see the notes after the results.", "structure": {"cell": {"a": 4.332, "b": 6.165, "c": 13.056}, "sites": [["Ba", "2a", 0, 0, 0], ["Sr", "4i", 0, 0, 0.3335], ["S", "2d", 0.5, 0, 0.5], ["S", "4j", 0.5, 0, 0.1751]], "relaxed_in": "r²SCAN+rVV10", "starting_structure": "a calculated one from the Alexandria database"}, "values": {"band_gap_eV": 3.28, "gap_type": "indirect", "valence_top_at": "Γ", "conduction_bottom_at": "zone-boundary point k = (0, 0, 1)", "least_direct_gap_eV": 3.48, "least_direct_gap_at": "zone-boundary point k = (0.5, 0, 0.5)", "band_gap_with_spin_orbit_eV": 3.24}, "ground_state": {"method": "r²SCAN+rVV10", "program": "dft", "energy_above_hull_meV_per_atom": 19, "band_gap_eV": 2.68, "magnetic_order": "none"}, "notes_on_the_results": {"notes": ["The gap with spin–orbit coupling is HSE06's, less the 0.04 eV that the coupling takes from the gap in r²SCAN on this structure.", "The remaining notes are on the crystal's structure and ground state.", "Another structure of this formula, one from OQMD in space group P-3m1, lies 7 meV per atom below the crystal."]}, "run_times": {"this_property": ["HSE06 single point with band energies (6 atoms, 48 k-points, bands at 5 k-points): 12 s on 16 vCPUs (Intel Xeon).", "r²SCAN single point, 2 runs (6 atoms): 9 s (48 k-points) and 19 s (240 k-points) on 4 vCPUs (Intel Xeon).", "r²SCAN single point with band energies, 2 runs (6 atoms, 48 k-points): 14 s (bands at 33 k-points) and 17 s (bands at 78 k-points) on 4 vCPUs (Intel Xeon).", "r²SCAN+SOC single point with band energies (6 atoms, 48 k-points, with a search for the band edges over many further k-points): 10 s on 16 vCPUs (Intel Xeon).", "Together these used 9.8 vCPU-minutes.", "Of these, the runs added for a study of the band edges with spin–orbit coupling (methods run: r²SCAN, r²SCAN+SOC) used 6.6 vCPU-minutes.", "A calculation may also rest on runs that weren't added for it."]}}